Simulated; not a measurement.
{"formula": "Ag2NiMnO4", "space_group": "P2/m", "property": "altermagnetism and spin splitting", "method": {"name": "r²SCAN+U (U = 2.4 eV on Ni and 1.7 eV on Mn)", "program": "dft", "known_error": "Its classing of a given order agreed with a second analysis for all 137 antiferromagnets in our tests, so it is as sure as the calculated order and structure."}, "notes": ["The remaining notes are on the crystal's structure and ground state.", "In our tests on oxides, the gap in r²SCAN with a U missed measured ones by 0.5 eV on average, and was about as often too wide as too narrow.", "r²SCAN+U can choose the wrong magnetic order, or give one to a crystal that really has none."], "caution": "The crystal's structure or ground state is in some doubt; see the notes after the results.", "values": {"is_altermagnet": false, "largest_spin_moment_within_a_sphere_μB": 2.69}, "structure": {"cell": {"a": 5.189, "b": 2.948, "c": 6.424, "beta": 106.51}, "sites": [["Ag", "1a", 0, 0, 0], ["Ag", "1e", 0.5, 0.5, 0], ["Ni", "1f", 0, 0.5, 0.5], ["Mn", "1g", 0.5, 0, 0.5], ["O", "2m", 0.1325, 0, 0.3378], ["O", "2n", 0.4094, 0.5, 0.6615]], "relaxed_in": "r²SCAN+U (U = 2.4 eV on Ni and 1.7 eV on Mn)", "starting_structure": "a calculated one, made by putting other elements into a structure from the Materials Project or the Crystallography Open Database and relaxing it with the learned potential PET-OMat"}, "ground_state": {"method": "r²SCAN+U", "program": "dft", "energy_above_hull_meV_per_atom": 0, "magnetic_order": "antiferromagnetic"}, "notes_on_the_results": {"notes": ["In the calculated order, spins are parallel out to 2.95 Å, and opposed in all of the Mn–Ni pairs at 2.98 Å. The real crystal's pattern can be another.", "It isn't an altermagnet, since a translation takes one spin's atoms to the other's, which makes the two spins' bands the same at every k-point. None of the orders that were searched is one.", "The remaining notes are on the crystal's structure and ground state.", "In rougher runs, whose k-points may differ, another magnetic order has nearly the lowest one's energy, and a gap in r²SCAN+U that is about 0.4 eV narrower."]}}